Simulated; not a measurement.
{"material": "amorphous Si₇₄C₁₃N₁₃ at 2.398 g/cm³", "family": "covalent amorphous films", "design": {"base": "Si", "second": "N", "second_percent": 13, "third": "C", "third_percent": 13, "fourth": null, "fourth_percent": 0, "packing": 96}, "nominal_atomic_percent": {"C": 13.0, "N": 13.0, "Si": 74.0}, "method": "One cell of this glass, which learned potentials quenched from the melt and DFT then relaxed. One cell's values scatter about the glass's. Springs hindered gas molecules from forming while it was hot, and where there is Si they also hinder any O from bonding to C or H. The density is an input. So fast a quench leaves far more dangling bonds than a real film has, and the composition may really crystallise or unmix. VASP then calculated the cells in r²SCAN+rVV10 at one k-point, without spin. A cell counts as relaxed if no force is over 0.15 eV/Å. A learned potential proposes how the ions follow a strain or a field, and directions in which it slides are pinned. That can leave one cell's modulus a fifth too high. The moduli are Voigt's averages, an upper bound. Neighbours are counted within 0.4 Å of the sum of their covalent radii but not across four-membered rings, and their means are over the atoms other than hydrogen. The mean bond length averages each kind of bond's median, and leaves out bonds to hydrogen. The formation energy is from the elements' crystals and molecules, whose runs had their own cutoff and k-meshes, with no correction. The electrons' responses are plain r²SCAN's. The spectrum is of independent electrons on a finer mesh, with the empty bands raised by HSE06's shift. The index is at 633 nm, from ε∞ in a finite field, with that spectrum's dispersion. A defect's absorption can pull a cell's index below √ε∞.", "check_against_measurements": {"summary": "Against measurements on deposited films, at their measured densities, this method's mean error, and its root-mean-square error in a change, were: Young's modulus 15% high and 31% (9 cases, and 4 with no value); index 31% high and 76% (10 cases, and 7 with no value); dielectric constant κ 4% low and 23% (13 cases, and 1 with no value). Over amorphous materials of all sorts, they were 1% high and 2% for 50 bond lengths, and 1% high and 13% for 53 coordination numbers. The index did no better than predicting no change. No formation energy or thermal conductivity was compared.", "properties": {"Young's modulus": {"bar": "missed, with an error in a change of 31%, against a bar of 22% and 143% for predicting no change", "least_change_taken_as_resolved": "37%"}, "dielectric constant κ": {"bar": "missed, with an error in a change of 23%, against a bar of 15% and 40% for predicting no change", "least_change_taken_as_resolved": "27%"}, "mean bond length": {"bar": "missed, with an error in a change of 2.7% among films, against a bar of 2% and 22% for predicting no change", "least_change_taken_as_resolved": "4%"}, "mean coordination number": {"bar": "missed, with an error in a change of 13% (15% among films), against a bar of 10% and 69% for predicting no change", "least_change_taken_as_resolved": "17%"}}, "failed": {"refractive index": "an error in a change of 76%, against a bar of 3.5% and 18% for predicting no change"}}, "atoms_in_the_cell": {"C": 13, "N": 12, "Si": 72}, "density_g_per_cm3": 2.398, "youngs_modulus_gpa": 143.028, "mean_coordination": 3.835, "mean_bond_length_angstrom": 2.149, "formation_energy_ev_per_atom": 0.011, "pressure_gpa": -4.447, "bulk_modulus_gpa": 81.02, "shear_modulus_gpa": 59.31, "hse06_gap_between_levels_at_gamma_ev": 0.278, "failures": ["It gave no response to a field. Its gap in r²SCAN is under 0.25 eV, which is too narrow for a finite field."], "structure_from_the_learned_potential": {"cubic_cell_side_angstrom": 11.756, "positions_angstrom": {"C": [[9.857, 9.735, 0.135], [2.684, 1.923, 0.147], [8.847, 10.274, 11.161], [0.177, 10.518, 6.262], [2.08, 9.472, 8.547], [10.774, 9.467, 9.061], [1.111, 9.577, 11.341], [1.592, 10.636, 0.461], [4.154, 4.314, 10.602], [3.702, 0.621, 9.269], [1.001, 4.34, 11.476], [3.946, 9.634, 10.544], [2.48, 6.922, 10.744]], "N": [[0.048, 3.8, 6.741], [11.732, 1.523, 11.352], [1.838, 2.888, 9.021], [0.497, 5.413, 9.011], [2.173, 1.258, 6.605], [8.173, 10.816, 8.287], [0.784, 0.274, 8.784], [10.934, 2.854, 9.365], [11.236, 7.091, 11.128], [9.871, 0.577, 9.519], [11.657, 1.532, 4.83], [0.476, 0.57, 2.16]], "Si": [[3.945, 5.849, 3.938], [5.426, 9.827, 7.467], [6.778, 11.202, 3.615], [3.001, 2.935, 1.718], [8.419, 11.501, 6.71], [3.739, 6.35, 7.503], [11.283, 3.219, 11.165], [5.73, 3.686, 9.658], [0.366, 7.006, 4.313], [7.226, 3.58, 3.805], [8.38, 6.606, 9.492], [7.087, 10.906, 11.341], [9.391, 4.072, 0.367], [0.8, 10.581, 2.221], [4.061, 0.871, 11.225], [10.014, 7.899, 8.125], [6.246, 11.432, 5.88], [9.632, 6.42, 11.634], [0.475, 10.361, 8.172], [7.638, 2.929, 10.908], [3.521, 10.531, 0.37], [4.793, 9.694, 3.669], [9.015, 8.205, 5.969], [9.183, 2.156, 9.15], [0.808, 6.0, 10.635], [2.456, 3.352, 10.657], [3.157, 6.842, 0.808], [2.182, 1.28, 8.371], [5.467, 7.622, 4.664], [5.84, 5.156, 2.571], [10.775, 2.816, 5.725], [5.609, 9.075, 11.181], [5.44, 1.815, 6.483], [6.329, 1.276, 0.369], [11.432, 1.116, 9.734], [9.571, 4.269, 4.161], [11.239, 8.899, 10.893], [10.174, 9.615, 1.985], [2.354, 8.745, 10.3], [1.175, 0.808, 0.574], [10.639, 3.47, 2.304], [5.825, 7.394, 7.094], [9.323, 11.181, 3.487], [3.951, 6.056, 9.851], [0.787, 5.285, 5.98], [6.641, 11.154, 9.01], [3.732, 1.525, 3.435], [0.403, 3.779, 8.441], [3.336, 2.31, 5.685], [7.033, 3.491, 6.194], [5.35, 1.449, 8.734], [2.105, 8.064, 7.33], [10.097, 10.287, 5.595], [4.72, 8.543, 1.541], [6.669, 7.366, 2.592], [1.06, 0.343, 5.543], [3.086, 4.734, 5.852], [0.264, 6.651, 7.773], [9.043, 7.498, 2.091], [6.116, 7.316, 9.762], [4.332, 4.71, 0.759], [9.799, 6.673, 4.206], [3.677, 10.468, 8.885], [1.244, 9.079, 5.401], [8.827, 2.095, 6.846], [9.405, 10.681, 9.435], [11.009, 1.273, 3.171], [1.066, 4.269, 1.672], [1.898, 6.245, 2.683], [2.454, 10.718, 4.01], [6.096, 1.556, 2.826], [6.881, 5.242, 7.972]]}}, "structure_relaxed_by_dft": {"cubic_cell_side_angstrom": 11.756, "positions_angstrom": {"C": [[9.877, 9.739, 0.142], [2.682, 1.925, 0.148], [8.843, 10.251, 11.169], [0.176, 10.513, 6.248], [2.081, 9.488, 8.542], [10.781, 9.463, 9.066], [1.135, 9.567, 11.313], [1.646, 10.593, 0.464], [4.169, 4.316, 10.613], [3.711, 0.619, 9.276], [1.005, 4.338, 11.49], [3.992, 9.619, 10.494], [2.491, 6.917, 10.737]], "N": [[0.045, 3.806, 6.748], [11.752, 1.524, 11.35], [1.827, 2.89, 9.029], [0.479, 5.412, 9.024], [2.165, 1.269, 6.612], [8.17, 10.801, 8.294], [0.773, 0.279, 8.774], [10.918, 2.848, 9.368], [11.263, 7.098, 11.155], [9.856, 0.568, 9.552], [11.65, 1.555, 4.82], [0.442, 0.534, 2.15]], "Si": [[3.919, 5.85, 3.938], [5.418, 9.877, 7.4], [6.787, 11.207, 3.595], [2.985, 2.938, 1.734], [8.447, 11.524, 6.731], [3.747, 6.357, 7.485], [11.293, 3.217, 11.168], [5.744, 3.669, 9.681], [0.343, 6.999, 4.325], [7.23, 3.612, 3.801], [8.406, 6.581, 9.502], [7.083, 10.888, 11.347], [9.403, 4.066, 0.378], [0.821, 10.554, 2.216], [4.059, 0.872, 11.233], [10.007, 7.912, 8.091], [6.282, 11.477, 5.851], [9.658, 6.416, 11.641], [0.466, 10.362, 8.163], [7.655, 2.922, 10.93], [3.577, 10.519, 0.341], [4.769, 9.686, 3.673], [8.941, 8.235, 5.971], [9.166, 2.141, 9.161], [0.82, 5.996, 10.642], [2.456, 3.355, 10.658], [3.161, 6.86, 0.82], [2.18, 1.285, 8.379], [5.428, 7.631, 4.678], [5.825, 5.186, 2.581], [10.763, 2.832, 5.728], [5.63, 9.043, 11.153], [5.425, 1.82, 6.469], [6.32, 1.266, 0.357], [11.425, 1.112, 9.737], [9.559, 4.296, 4.168], [11.24, 8.906, 10.887], [10.189, 9.618, 1.994], [2.389, 8.733, 10.263], [1.183, 0.806, 0.592], [10.614, 3.471, 2.308], [5.817, 7.418, 7.06], [9.326, 11.173, 3.498], [3.957, 6.051, 9.826], [0.799, 5.291, 5.988], [6.639, 11.193, 9.014], [3.723, 1.507, 3.426], [0.396, 3.783, 8.45], [3.323, 2.31, 5.682], [7.012, 3.494, 6.188], [5.361, 1.455, 8.722], [2.077, 8.039, 7.341], [10.085, 10.291, 5.613], [4.729, 8.542, 1.526], [6.672, 7.401, 2.609], [1.058, 0.354, 5.533], [3.088, 4.727, 5.855], [0.243, 6.652, 7.781], [9.052, 7.498, 2.102], [6.142, 7.28, 9.743], [4.308, 4.719, 0.776], [9.776, 6.685, 4.229], [3.696, 10.466, 8.851], [1.254, 9.051, 5.398], [8.822, 2.113, 6.86], [9.407, 10.662, 9.448], [10.985, 1.264, 3.168], [1.055, 4.255, 1.691], [1.873, 6.265, 2.673], [2.462, 10.726, 4.037], [6.085, 1.569, 2.823], [6.886, 5.225, 8.007]]}}, "run_times": ["melt and quenches on learned NEPs in LAMMPS, and an anneal on PET-MAD-S 1.6, 6 runs (97 to 103 atoms): 2,041 to 3,429 s each on 4 vCPUs (AMD EPYC, Intel Xeon).", "r²SCAN+rVV10 relaxation in VASP, 6 runs (97 to 103 atoms): 375 to 1,212 s each on 16 vCPUs (AMD EPYC, Intel Xeon).", "r²SCAN response to a field in VASP, with no result, 3 runs: 51 to 83 s each on 16 vCPUs (AMD EPYC).", "r²SCAN+rVV10 elastic constants in VASP, 6 runs (97 to 103 atoms): 799 to 1,373 s each on 16 vCPUs (AMD EPYC).", "HSE06 levels in VASP, 4 runs (97 to 103 atoms): 86 to 157 s each on 16 vCPUs (AMD EPYC).", "r²SCAN optical spectrum in VASP, 4 runs (97 to 103 atoms): 417 to 674 s each on 16 vCPUs (AMD EPYC).", "r²SCAN response to a field in VASP (103 atoms): 3,494 s on 16 vCPUs (AMD EPYC).", "a step, with no result: 9,204 s on 16 vCPUs (AMD EPYC).", "r²SCAN+rVV10 force constants in VASP (103 atoms): 518 s on 16 vCPUs (Intel Xeon)."]}